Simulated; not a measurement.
{"formula": "CaPd2Al", "space_group": "R-3m", "property": "relaxed structure and formation energy", "method": {"name": "r²SCAN", "program": "dft", "known_error": "On alloys and other crystals with few anions or none in our tests, it missed measured formation enthalpies by 0.05 eV per atom and volumes by 1.5% on average. Its competing phases and elements may have used any of our builds. Put on one zero, their energies agreed within 0.13 meV per atom in nine of ten, but about one magnetic run in fifty ended in another state."}, "notes": ["A learned potential took the relaxation's first steps, and DFT finished it. No distortion of lower symmetry was looked for, except any that an order of spins or orbitals brings, so the crystal may be unstable against one.", "The hull is built from a list of measured and predicted phases of these elements, in the same method. Most of those were relaxed by a learned potential and then loosely by DFT, which in a few left the potential's cell as it was.", "In our tests the cohesive energies of 22 transition metals missed by 0.4 eV per atom on average, and a compound carries its elements' errors in proportion.", "The states at the Fermi level are averaged over about 0.1 eV.", "The formation energy is relative to fcc Ca, fcc Pd (ferromagnetic in r²SCAN, unlike the real metal; the moments lower that metal by about 10 meV per Pd atom) and fcc Al."], "values": {"formation_energy_eV_per_atom": -0.777, "energy_above_hull_meV_per_atom": 76, "cohesive_energy_eV_per_atom": 4.25, "band_gap_eV": 0.0, "states_at_fermi_level_per_eV_per_atom": 0.42, "unenhanced_sommerfeld_coefficient_mJ_per_K2_per_mol_of_atoms": 0.98, "density_g_per_cm3": 5.83, "volume_Å3_per_atom": 19.92, "magnetic_order": "none", "dimensions_of_bonding": 3, "is_polar": false, "nearest_neighbours_Å": {"Pd–Al": 2.57, "Ca–Pd": 3.0}, "neighbours": {"Ca": "8 Pd (2 at 3.00 and 6 at 3.13 Å) and 6 Al at 3.50 Å", "Pd": "3 Al at 2.57 Å, 3 Pd at 2.75 Å and 4 Ca (1 at 3.00 and 3 at 3.13 Å)", "Al": "6 Pd at 2.57 Å and 6 Ca at 3.50 Å [distorted icosahedron]"}, "lowest_mixture_of_other_formulas": [{"formula": "Ca2Pd3Al", "space_group": "R-3m", "share_of_atoms": 0.5, "formation_energy_eV_per_atom": -0.818, "structure_is_from": "Alexandria"}, {"formula": "CaPd3Al2", "space_group": "Imma", "share_of_atoms": 0.5, "formation_energy_eV_per_atom": -0.888, "structure_is_from": "our own calculations"}], "energy_above_that_mixture_meV_per_atom": 76}, "structure": {"cell": {"a": 4.344, "c": 14.629}, "sites": [["Ca", "3a", 0, 0, 0], ["Pd", "6c", 0, 0, 0.2051], ["Al", "3b", 0, 0, 0.5]], "relaxed_in": "r²SCAN", "before_relaxation": {"source": "a calculated one from the Alexandria database", "space_group": "R-3m", "cell": {"a": 4.378, "c": 14.595}, "sites": [["Ca", "3a", 0, 0, 0], ["Pd", "6c", 0, 0, 0.2068], ["Al", "3b", 0, 0, 0.5]]}}, "notes_on_the_results": {"notes": ["Another structure of this formula, one built by analogy with a form of MgPd₂Al, in space group Fm-3m, lies 114 meV per atom above the crystal.", "No lower state came from starting with parallel spins."]}, "run_times": {"relaxation_and_ground_state": ["The learned potential PET-MAD, first guess at the structure, which DFT may not use (4 atoms): 9 s on 4 vCPUs (AMD EPYC).", "r²SCAN single point, 4 runs (4 atoms): from 7 s (448 k-points, light settings) to 12 s (128 k-points, spin-polarised) on 4 vCPUs (Intel Xeon), summing to 37 s.", "r²SCAN relaxation (4 atoms, 675 k-points, 5 steps): 14 s on 4 vCPUs (Intel Xeon).", "r²SCAN relaxation (4 atoms, 2,700 k-points, 7 steps): 18 s on 16 vCPUs (Intel Xeon).", "r²SCAN single point with band energies (4 atoms, 675 k-points, bands at 292 k-points): 17 s on 4 vCPUs (Intel Xeon).", "Together these used 9.9 vCPU-minutes."]}}